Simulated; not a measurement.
{"formula": "AgZnGaS3", "space_group": "Cm", "property": "point defect", "of": {"defect": "Ga vacancy"}, "method": {"name": "HSE06 supercell at one k-point, with the atoms held where r²SCAN left them after a search in PBEsol, and corrected for its size", "program": "VASP 6.6.1, with our DFT code for the band gap and the permittivities, and pydefect 0.10.1 for the correction", "known_error": "This sort of defect wasn't checked systematically, but donors' levels deeper than 0.1 eV were 0.3 eV from measured ones on average, and anion vacancies' 0.5 eV; it binds localised holes less deeply than our study in r²SCAN, by up to 2 eV in the widest gaps."}, "notes": ["Charges from +3 to −3 were calculated, in a supercell of 48 atoms whose images lie 9.5 Å apart. There, at one mean-value k-point, away from Γ, VASP relaxed 32 defect structures with PBEsol, and then, with r²SCAN, the best at each charge that the defect held. A relaxation stops, often at its first step in the second functional, once it is predicted to gain under 4 meV more in the first or 8 meV in the second, and that gain is counted. One that runs out of steps may have up to 50 meV left. The size correction (after Kumagai and Oba) uses a static permittivity of 8.6 to 9.4 by axis.", "VASP then ran HSE06 on six of the defect's structures and on the perfect cell, with the atoms held. Those are the states that were stable in r²SCAN or might become so, and the hybrid hasn't tested any other charge. The valence-band top is the perfect cell's highest level, moved by r²SCAN's step from its k-point to the true top, and the gap of 1.9 eV is HSE06's by our DFT code.", "At a charge of −1 or above, the vacancy's holes can bond the anions around it in many ways. So further starting structures brought those anions together, or moved one towards the empty site. The most promising new structures, if any, were also relaxed in r²SCAN, and count where it finds them clearly lower. A still lower one isn't ruled out.", "Only the nearest neighbours are listed, so longer bonds may be left out.", "The remaining notes are on the crystal's structure and ground state.", "r²SCAN puts Cu's and Ag's filled d levels too high, so such a compound's gap is typically 0.6 to 1.1 eV too narrow, and can close."], "caution": "Some of these results are doubtful; see the notes after them.", "structure": {"cell": {"a": 12.933, "b": 3.798, "c": 5.666, "beta": 115.86}, "sites": [["Ag", "2a", 0, 0, 0], ["Zn", "2a", 0.3326, 0, 0.3155], ["Ga", "2a", 0.6638, 0, 0.6643], ["S", "2a", 0.1777, 0, 0.4378], ["S", "2a", 0.4986, 0, 0.6981], ["S", "2a", 0.8182, 0, 0.0662]], "relaxed_in": "r²SCAN", "starting_structure": "a calculated one, made by putting other elements into a structure from the Materials Project or the Crystallography Open Database and relaxing it with the learned potential PET-OMat"}, "values": {"host_band_gap_eV": 1.93, "stable_charges": null, "transition_levels": [{"charges": "+1/-2", "above_valence_band_eV": null, "below_conduction_band_eV": null}, {"charges": "-2/-3", "above_valence_band_eV": 1.55, "below_conduction_band_eV": 0.39}]}, "ground_state": {"method": "r²SCAN", "program": "our DFT code", "energy_above_hull_meV_per_atom": 22, "magnetic_order": "none"}, "notes_on_the_results": {"notes": ["The study in r²SCAN has these doubts. The closed shell at a charge of −1 came out unstable beside a stable open one, from whose structure it wasn't started. So a lower form or spin of it may have been missed, and its energy and levels aren't settled. That charge may be the lowest in mid-gap, so the energy there isn't settled. With the Fermi level at the conduction-band bottom, Zn on Ga's site and a distant vacancy of Zn together cost 1.7 eV less, so there this vacancy may turn into such a pair. The hybrid ran only on its structures, so a level beside a charge of −1 isn't settled here either.", "As the Fermi level rises through the gap, the defect's charge seems to go from +1 to −2, then −3. (+1/−2) isn't settled, and came out 0.83 eV above the valence-band top and 1.10 eV below the conduction-band bottom. It takes more than one electron at once (negative U), and there the charge 0 lies 0.05 eV higher and −1 lies 0.54 eV higher. (−2/−3) lies 1.55 eV above the valence-band top and 0.39 eV below the conduction-band bottom.", "Counting from the valence-band top, the study from r²SCAN's energies, in the same gap, has (+1/0) at 0.47 eV; (0/−2) unsettled at 0.68 eV; (−2/−3) at 1.66 eV. That study's energy at a charge of −2 isn't plain r²SCAN's, whose self-interaction tends to spread a carrier. The trapped hole's energy is taken from its orbital, as calculated in the same structure without that carrier. Not all of that study's levels are settled.", "At a charge of −3, its 4 nearest S (at first 2.23 to 2.34 Å away) move about 0.1 Å inwards. At a charge of −2, with one unpaired electron and 43% of the atoms' spin on one S, its 4 nearest S (at first 2.23 to 2.34 Å away) move by up to 0.2 Å inwards. At a charge of +1, one S atom nearby moves 2.1 Å, into the empty site, and then has 2 S at 2.10 Å.", "With self-interaction taken out, the study in r²SCAN traps a hole 1.66 eV from the valence-band top, at a charge of −2. Methods can differ by half an eV or more on such a carrier, even on one structure."]}, "run_times": {"this_property": ["Our DFT code, r²SCAN single point (6 atoms, 64 k-points): 4 s on 4 vCPUs (AMD EPYC 9R45).", "Our DFT code, HSE06 single point with band energies (6 atoms, 135 k-points, bands at 1 k-point): 69 s on 16 vCPUs (Intel Xeon).", "Our DFT code, r²SCAN single point with band energies (6 atoms, 135 k-points, bands at 4 k-points): 13 s on 4 vCPUs (Intel Xeon).", "Our DFT code, r²SCAN DFPT Γ-point phonons, permittivity and Born charges with their ground state (6 atoms, 200 k-points, 1,372-point k-mesh for the density and further k-points of its own for the field's response): 49 s on 16 vCPUs (AMD EPYC).", "pydefect, finite-size charge corrections, 50 runs: 2 to 4 s each on 4 vCPUs (AMD EPYC), summing to 2.2 min.", "Its runs, timed or not, include those on the perfect crystal, and the semilocal search for the defect's structures."]}}